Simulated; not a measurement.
{"formula": "AuSbTeO6", "space_group": "P-31c", "property": "Bader charges", "method": {"name": "r²SCAN, with Bader's analysis of the density", "program": "our DFT code", "known_error": "In our tests on over 100 crystals, our DFT code's and VASP's mean charges of an element differed by 0.01 e in the median, and by about 0.3 e at most, in perchlorates, where our DFT code's match a calculation with all the electrons."}, "notes": ["A Bader charge is not an oxidation state: in a salt it's usually smaller, and in an alloy it also counts how the atoms share the space.", "Our own script averages the atoms' charges, and gives any maximum of the density on a bond between two like atoms of a non-metal or metalloid to those atoms.", "Electrons between the atoms, as in an electride, count as an atom's unless the density has a maximum there.", "The values leave out spin–orbit coupling."], "caution": "The crystal's structure or ground state is in some doubt; see the notes after the results.", "values": {"mean_charges_e": {"Au": 0.74, "Sb": 3.0, "Te": 3.31, "O": -1.18}, "mean_basin_volumes_Å3": {"Au": 21.9, "Sb": 9.5, "Te": 9.1, "O": 14.2}}, "structure": {"cell": {"a": 5.277, "c": 10.393}, "sites": [["Au", "2b", 0, 0, 0], ["Sb", "2c", "1/3", "2/3", 0.25], ["Te", "2d", "2/3", "1/3", 0.25], ["O", "12i", 0.0077, 0.3809, 0.6454]], "relaxed_in": "r²SCAN", "starting_structure": "a calculated one from the Alexandria database"}, "ground_state": {"method": "r²SCAN", "program": "our DFT code", "energy_above_hull_meV_per_atom": 110, "magnetic_order": "none"}, "notes_on_the_results": {"notes": ["The remaining notes are on the crystal's structure and ground state.", "The ground state's bands, in r²SCAN, touch or overlap only slightly, and that functional can close a real gap.", "Spin–orbit coupling takes the ground state's density of states at the Fermi level from 0.12 to 0.17 per eV per atom."]}, "run_times": {"this_property": ["Our DFT code, r²SCAN single point with Bader charges (18 atoms, 500 k-points): 10 s on 16 vCPUs (AMD EPYC)."]}}